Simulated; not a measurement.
{"formula": "Co2Ge3S3", "space_group": "R-3", "property": "point defect", "of": {"defect": "F on S's site", "site": ["S", "18f", 0.0189, 0.8381, 0.8345]}, "method": {"name": "HSE06 supercell at one k-point, with the atoms held where r²SCAN left them after a search in PBEsol, and corrected for its size", "program": "VASP 6.6.1, with our DFT code for the band gap and the permittivities, and pydefect 0.10.1 for the correction", "known_error": "Twenty donors' levels were 0.13 eV from measured ones on average, but the eight deeper than 0.1 eV were 0.3 off and the worst 1.2."}, "notes": ["Each charge's spin was chosen at a k-point that splits degenerate levels, and in PBEsol unless another came close there, so a higher one may be the true one. Only the nearest neighbours are listed, so longer bonds may be left out.", "HSE06 may make the gap of a non-magnetic compound of Co far too wide, as it does pyrite's by over 1 eV, so levels may lie nearer one edge or both than is given."], "caution": "Some of these results are doubtful; see the notes after them.", "values": {"host_band_gap_eV": 1.19}, "structure": {"cell": {"a": 11.304, "c": 13.877}, "sites": [["Co", "6c", 0, 0, 0.2447], ["Co", "18f", 0.0004, 0.4981, 0.7563], ["Ge", "18f", 0.0109, 0.8376, 0.3396], ["Ge", "18f", 0.0602, 0.4557, 0.6057], ["S", "18f", 0.0189, 0.8381, 0.8345], ["S", "18f", 0.0538, 0.4529, 0.1002]], "relaxed_in": "r²SCAN", "starting_structure": "a calculated one from the Materials Project"}, "ground_state": {"method": "r²SCAN", "program": "our DFT code", "energy_above_hull_meV_per_atom": 0, "magnetic_order": "none"}, "notes_on_the_results": {"notes": ["Charges from +1 to −3 were calculated, in a supercell of 64 atoms whose images lie 11.3 Å apart. There, at one mean-value k-point, away from Γ, VASP relaxed 21 defect structures with PBEsol, and then, with r²SCAN, the best at each charge that the defect held. A relaxation stops, often at its first step in the second functional, once it is predicted to gain under 4 meV more in the first or 8 meV in the second, and that gain is counted. One that runs out of steps may have up to 50 meV left. The size correction (after Kumagai and Oba) uses a static permittivity of 22. Of two sites it is on the one that is lowest at a charge of +1, by 0.02 eV in PBEsol. Its other charges were started only there, and on another site its levels may differ.", "VASP then ran HSE06 on five of the defect's structures and on the perfect cell, with the atoms held. Those are the states that were stable in r²SCAN or might become so, and the hybrid hasn't tested any other charge. The valence-band top is the perfect cell's highest level, moved by r²SCAN's step from its k-point to the true top, and the gap of 1.2 eV is HSE06's by our DFT code.", "A carrier is widely spread in the hybrid. In so small a cell its exchange with itself and the size correction then make its level too deep, so that isn't settled.", "A charge of −2 isn't counted, since its last carriers are probably the band's own, which only so small a cell holds near the defect.", "As the Fermi level rises through the gap, the defect's charge seems to go from +1 to 0, then −1, then −2. (+1/0) isn't settled, and came out 0.63 eV above the valence-band top and 0.56 eV below the conduction-band bottom. (0/−1) isn't settled, and came out 0.66 eV above the valence-band top and 0.53 eV below the conduction-band bottom. (−1/−2) isn't settled, and came out 1.08 eV above the valence-band top and 0.11 eV below the conduction-band bottom.", "Counting from the valence-band top, the study from r²SCAN's energies, in the same gap, has (+1/0) at 0.90 eV; (0/−1) at 1.03 eV.", "At a charge of +1, it has 1 Ge at 2.00 Å and 2 Co at 2.27 to 2.42 Å, where S had 2 Co at 2.24 to 2.27 Å and 2 Ge at 2.37 to 2.56 Å (of which 1 Ge is now 3.21 Å away), and lies 0.4 Å off the site. At a charge of 0, with one unpaired electron and 49% of the atoms' spin on two Co, it has 1 Ge at 1.99 Å and 2 Co at 2.26 to 2.43 Å, where S had 2 Co at 2.24 to 2.27 Å and 2 Ge at 2.37 to 2.56 Å (of which 1 Ge is now 3.24 Å away), and lies 0.5 Å off the site. At a charge of −1, with two unpaired electrons and 53% of the atoms' spin on two Co, it has 1 Ge at 1.93 Å and 1 Co at 2.32 Å, where S had 2 Co at 2.24 to 2.27 Å and 2 Ge at 2.37 to 2.56 Å (of which 1 Co is now 2.54 Å away and 1 Ge is now 3.14 Å away), and lies 0.5 Å off the site. At a charge of −2, with one unpaired electron and 52% of the atoms' spin on three Co, it has 1 Ge at 1.92 Å and 1 Co at 2.30 Å, where S had 2 Co at 2.24 to 2.27 Å and 2 Ge at 2.37 to 2.56 Å (of which 1 Co is now 2.54 Å away and 1 Ge is now 3.20 Å away), and lies 0.5 Å off the site.", "At a charge of −2 a carrier has a wide orbital, which in so small a cell gains up to 0.13 eV too much by exchange with itself, so it may be bound that much less.", "At a charge of −2 the host's own atoms have taken moments in the hybrid, which the runs without spin lack. That can make it far too stable, so these levels and energies can't be trusted. This method has missed carriers that trap themselves on low-spin Co in its oxides, so it may miss one on Co here, and a level near a band edge may in truth be deeper. That near the conduction-band bottom, and at so high a charge, (−1/−2) may not lie in the gap at all, given the error of the correction for the cell's size. At a charge of −1 the extra electrons spread widely from each of the search's usual starting structures that settled in PBEsol, whose conduction band lies too low. So four distorted starting structures were relaxed again at a k-point where that band lies 0.08 eV higher. None gave a settled structure with those electrons localised in the gap. A DX centre isn't ruled out.", "In r²SCAN another spin lay about as low at a charge of −1. The hybrid wasn't run with that spin, so such a charge may be more stable than it seems here.", "The remaining notes are on the crystal's structure and ground state.", "At its size, the gap in r²SCAN is typically 20 to 40% too narrow, by our tests, and can be under half the real one."]}, "run_times": {"this_property": ["Our DFT code, r²SCAN single point (32 atoms, 3×3×3 k-mesh): 19 s on 4 vCPUs (Intel Xeon 6975P-C).", "Our DFT code, HSE06 single point with band energies (32 atoms, 32 k-points, bands at 1 k-point): 2.2 min on 32 vCPUs (AMD EPYC).", "Our DFT code, HSE06 single point (32 atoms, 32 k-points): 4.6 min on 16 vCPUs (AMD EPYC).", "Our DFT code, r²SCAN single point with band energies (32 atoms, 54 k-points, bands at 4 k-points): 10 s on 16 vCPUs (AMD EPYC).", "Our DFT code, r²SCAN DFPT Γ-point phonons, permittivity and Born charges with their ground state (32 atoms, 54 k-points, further k-points of its own for the field's response): 10 s on one H100 GPU.", "pydefect, finite-size charge corrections, 28 runs: 2 to 3 s each on 4 vCPUs, summing to 63 s.", "Its runs, timed or not, include those on the perfect crystal, and the semilocal search for the defect's structures."]}}